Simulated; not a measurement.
{"formula": "GeSi2O6", "space_group": "C2/c", "property": "point defect", "of": {"defect": "Ge vacancy"}, "method": {"name": "r²SCAN supercell at one k-point, searched from several starting structures in PBEsol, corrected for its size, and set against HSE06's band edges", "program": "VASP 6.6.1, with our DFT code for the band edges and the permittivity, and pydefect 0.10.1 for the correction"}, "notes": ["Charges from +2 to −4 were calculated, in a supercell of 72 atoms whose images lie 10.5 Å apart. There, at one mean-value k-point, away from Γ, VASP relaxed 34 defect structures with PBEsol, and then, with r²SCAN, the best at each charge that the defect held. A relaxation stops, often at its first step in the second functional, once it is predicted to gain under 4 meV more in the first or 8 meV in the second, and that gain is counted. One that runs out of steps may have up to 50 meV left. The size correction (after Kumagai and Oba) uses a static permittivity of 3.7 to 5.1 by axis.", "Only the nearest neighbours are listed, so longer bonds may be left out.", "The remaining notes are on the crystal's structure and ground state.", "The gap in r²SCAN is typically 20 to 30% too narrow, by our tests."], "caution": "Some of these results are doubtful; see the notes after them.", "values": {"stable_charges": null, "transition_levels": null, "formation_energy_with_fermi_level_at_valence_band_top_eV": null, "formation_energy_with_fermi_level_in_mid_gap_eV": null}, "structure": {"cell": {"a": 10.458, "b": 10.718, "c": 5.202, "beta": 120.38}, "sites": [["Ge", "4e", 0, 0.2088, 0.25], ["Si", "8f", 0.2117, 0.4201, 0.2928], ["O", "8f", 0.1145, 0.1161, 0.5543], ["O", "8f", 0.1092, 0.297, 0.1539], ["O", "8f", 0.1745, 0.4807, 0.5319]], "relaxed_in": "r²SCAN", "starting_structure": "a calculated one from the Alexandria database"}, "ground_state": {"method": "r²SCAN", "program": "our DFT code", "energy_above_hull_meV_per_atom": 42, "magnetic_order": "none"}, "notes_on_the_results": {"notes": ["The band edges are HSE06's, by our DFT code, 6.6 eV apart. Aligned by the mean electrostatic potential, HSE06's valence-band top lies 0.87 eV below r²SCAN's, and its conduction-band bottom 0.35 eV above r²SCAN's, whose gap is 5.41 eV with the supercell's settings. Unless it is said below, a deep level stays put while those edges move, so its depth changes by that edge's shift.", "The defect's levels aren't settled, since at a charge of 0, −2 and −3 the whole cell rearranged. Started from the same rearrangement, the perfect supercell gains nothing that matters in PBEsol, so the rearrangement is the defect's own, and reaches too far for this cell.", "The study goes on without counting those runs of the defect, so none of the numbers below is settled. That leaves no calculated state at a charge of −3, though one there may be stable. It may lie far lower, so any formation energy below may be far too high, and any charge beyond those that were calculated is a guess. As the Fermi level rises through the gap, the defect's charge goes from +2 to +1, then 0, then −1, then −2, then −4. (+2/+1) lies 0.30 eV above the valence-band top and 6.33 eV below the conduction-band bottom. (+1/0) lies 1.35 eV above the valence-band top and 5.28 eV below the conduction-band bottom. (0/−1) lies 3.99 eV above the valence-band top and 2.64 eV below the conduction-band bottom. (−1/−2) lies 5.32 eV above the valence-band top and 1.31 eV below the conduction-band bottom. (−2/−4) isn't settled: at a charge of −3, a state that holds its hole may be missing. Whatever that state's energy, the charges −2 and −4 cross 5.94 eV above the valence-band top and 0.69 eV below the conduction-band bottom. The charge of −2 may not be stable at all, since the state at a charge of −3 may lie lower.", "At a charge of −4, its 4 nearest O (at first 1.74 Å away) move by 0.5 to 0.7 Å outwards. At a charge of −2, one O atom nearby moves 1.1 Å, and then has 1 O at 1.48 Å and 1 Si at 1.67 Å, while 4 other O atoms move 0.6 to 0.8 Å. At a charge of −1, with one unpaired electron and 79% of the atoms' spin on one O, one O atom nearby moves 1.1 Å, and then has 2 Si at 1.60 to 1.81 Å, while 4 other O atoms move 0.7 to 1.1 Å, and two O have formed a bond of 1.48 Å. At a charge of 0, one O atom nearby moves 1.0 Å, and then has 1 O at 1.48 Å and 1 Si at 1.67 Å, while 6 other O atoms move 0.5 to 1.0 Å, and 4 atoms have between them formed 2 O–O bonds of 1.48 Å. At a charge of +1, with one unpaired electron and 81% of the atoms' spin on four O, one O atom nearby moves 1.2 Å, and then has 1 O at 1.42 Å, while 5 other O atoms move 0.6 to 1.2 Å, and 4 atoms have between them formed 2 O–O bonds of 1.42 Å.", "Formation energy, not settled: 6.53 eV with the Fermi level in mid-gap (4.89 eV at the valence-band top and 1.22 eV at the conduction-band bottom), under the conditions of growth that favour the defect most, with a chemical potential, counted from the element at 0 K, of −3.25 eV for Ge, in equilibrium with O₂ gas at 1000 K and 1 bar and solid GeO₂ from the Materials Project. Under the conditions that favour it least, it costs 3.25 eV more. These energies put the crystal 42 meV per atom above its competing phases of other formulas, so it is taken as level with them, which narrows the chemical potentials' range or fixes them.", "At a charge of −1 the defect can capture a hole from the valence-band top, which frees 3.99 eV. Its luminescence isn't settled, since its levels aren't, so these numbers are only for information. The atoms then move, by 7.0 amu^½ Å in mass-weighted distance, and give 2.87 eV to phonons, so the emission peaks at 1.12 eV. Of that relaxation, 0.33 eV is the correction for the cell's size, mostly for the ions' polarisation beyond it. The motion and its forces are only those within the cell. By the forces that set off that motion, the phonons' mean energy is 36 meV, and so the Huang–Rhys factor is 79. That makes the band 0.76 eV wide at half its height in the cold, and 0.98 eV at 300 K. The two states' parabolas cross 0.11 eV up, which is the classical barrier to capture without light. Any error in HSE06's gap passes into these energies.", "At a charge of +2, 0, −2 and −3 at least one starting structure didn't settle, or rearranged the whole cell, and is left out. At a charge of −2 or above, the vacancy's holes can bond the anions around it in many ways. So further starting structures brought those anions together, or moved one towards the empty site. The most promising new structures, if any, were also relaxed in r²SCAN, and count where it finds them clearly lower. A still lower one isn't ruled out. That near the valence-band top, and at so high a charge, (+2/+1) may not lie in the gap at all, given the error of the correction for the cell's size. Not every starting structure settled in the search for a distortion that traps a hole at a charge of −4, so a lower state at a charge of −3 may have been missed.", "These further numbers aren't settled. States at a charge of 0, −2 and −3 aren't counted, since the whole cell rearranged. If they are counted, then by r²SCAN's own states, at +2, +1, 0, −1, −2, −3 and −4, (+1/0) lies 1.29 eV above the valence-band top, (0/−2) lies 2.71 eV below the conduction-band bottom, (−2/−3) lies 0.52 eV below the conduction-band bottom and (−3/−4) lies 0.68 eV inside the conduction band. The formation energy in mid-gap is then 6.47 eV, under the conditions of growth that favour the defect most. At a charge of −3 the search for a trapped hole found one that is bound by 7.98 eV, but without the hole that structure relaxes in PBEsol to 0.23 eV below the counted one at −4.", "The remaining notes are on the crystal's structure and ground state.", "The crystal's relaxation moved far from the starting structure."], "on_the_method": {"known_error": "This sort of defect wasn't checked systematically, but donors' levels deeper than 0.1 eV were 0.4 eV from measured ones on average, and anion vacancies' 0.6 eV; formation energies were 0.5 eV off for Schottky and Frenkel pairs, nearly all in halides, and a like calculation of neutral oxygen vacancies was 0.8 eV off."}}, "run_times": {"this_property": ["Our DFT code, r²SCAN single point (18 atoms, 45 k-points): 8 s on 4 vCPUs (Intel Xeon 6975P-C).", "Our DFT code, HSE06 single point (18 atoms, 24 k-points): 36 s on 16 vCPUs (AMD EPYC).", "Our DFT code, r²SCAN single point with band energies (18 atoms, 90 k-points, bands at 4 k-points): 16 s on 4 vCPUs (AMD EPYC).", "Our DFT code, r²SCAN DFPT Γ-point phonons, permittivity and Born charges with their ground state (18 atoms, 45 k-points, further k-points of its own for the field's response): 29 s on 16 vCPUs (AMD EPYC).", "pydefect, finite-size charge corrections, 39 runs: 1 to 4 s each on 4 vCPUs, summing to 94 s.", "Its runs, timed or not, include those on the perfect crystal, and any on an element, but not those behind its hull of competing phases."]}}